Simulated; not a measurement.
{"property": "capture of carriers at a defect's level", "host": "diamond", "formula": "C", "space_group": "Fd-3m", "defect": "Mg on a site of C next to a vacancy of C", "symbol": "Mg_C–v_C", "level": "(+1/0)", "series": ["Capture at the levels of Mg_C–v_C in diamond", "Capture at the (+1/0) level of Mg_C in diamond, alone and with a neighbouring defect", "Capture at the (+1/0) level of v_C in diamond, alone and with a neighbouring defect"], "method": "Every value is calculated by DFT, and not measured, in our plane-wave PAW DFT code. Each is under its method's name: the screened hybrid HSE06; DD-r²SCAN, which is r²SCAN with a share of 1/ε∞ = 0.173 of unscreened exact exchange; the middle-range hybrid HISS; or plain r²SCAN, whose gap is too narrow. The cell has 216 sites, on r²SCAN's lattice, with a shifted 2×2×2 k-mesh and smooth cutoffs centred on 390 eV (HSE06, DD-r²SCAN, HISS and r²SCAN). Each charge's start came from a search of many sites, shapes and spins in r²SCAN and HSE06, on an earlier build. HSE06 relaxed those starts. To find two states that a downhill path joins, one charge's structure is then given the other charge and relaxed. Each method relaxed both states at those spins, and followed each along the line through the minima, with closed shells kept unpolarised. Lower electronic states were searched for at both minima's structures, and not at the other points. The points take a looser SCF tolerance than the default, which moved a test's energy by under 0.2 meV. Where the carrier leaves its orbital on the defect, the difference of the two curves is extended as a straight line. Levels have Kumagai and Oba's correction (Phys. Rev. B 89, 195205), and count from that method's own band edges. Cross-sections follow Alkauskas, Yan and Van de Walle (Phys. Rev. B 90, 075202), on each method's anharmonic curves. All take HSE06's electron–phonon coupling with the bands within 26 meV of the edge, uncorrected for the cell's charge, and a point charge's Sommerfeld factor at HSE06's harmonic mean mass. That analysis is by our own code. There is no spin–orbit coupling, dispersion term, vibrational entropy or narrowing of the gap by vibrations.", "lab_check": {"result": "This kind missed most of the marks that were set before it was compared with measurements. Only its levels passed. The figures are HSE06's, mostly for Si, Ge and GaN, and no gate oxide or silicon nitride was checked.", "levels": "Passed in HSE06 and DD-r²SCAN, and missed in the other two. 55 of 57 were found, and missed by 0.13 eV on average (10% of the gap), and by up to 0.67. DD-r²SCAN's missed by 0.13, HISS's by 0.18 and r²SCAN's by 0.28. Differences within a host missed by 0.14 eV, which is 90% of their mean size, though those over 0.2 eV had the right sign in 93% of pairs. The only three in oxides (Ga₂O₃ and ZnO) were all about 0.4 eV too shallow (34 to 71% of their depth). HSE06's gaps of GaN and AlN are 8% too narrow, and the other hybrids' 5 to 16% too wide. Oxides' gaps may be further off.", "relaxation_energies": "Missed. 20 were too large by 0.17 eV on average (53% of the measured mean), as an offset and not a factor, and the other hybrids' were larger still. In GaN about 0.07 eV of that comes from how the measured ones are defined. Changes within a host were good to 28%, and those over 0.1 eV had the right sign in 96% of pairs. Ten phonon energies were 37% too low, largely as they leave out the ions beyond the cell.", "light": "Missed. All 16 energies were too low, by 0.45 eV on average (17%; DD-r²SCAN's missed by 12% and HISS's by 11%) and by up to 1.3 in ZnO, though changes over 0.2 eV within a host all had the right sign. Ten widths in GaN were within 11% on average, but their order was unreliable.", "cross_sections": "Missed badly. 30 of 44 got a value. The 16 that release under three times their relaxation energy were off by a median factor of 10, and by up to 10⁵. The other 14 were off by a median factor of about 6,000, and by up to 10¹⁰ or more, nearly all too low, as were all 7 at attractive centres.", "barriers": "Missed. The cross-sections' own had a value for only 11, which missed by 0.02 eV on average, or as much as their size. Of the 16 classical barriers on the curves, 8 were under 0.1 eV, and the rest were 0.12 to 2.3 eV. So a high barrier or a small cross-section here doesn't show that the real capture is slow."}, "known_error": "A random sample, of 69 levels of 25 defects, was repeated in HSE06 in a cell about twice as large, at one k-point. In gaps over 2 eV the levels moved by 0.3% of the gap on average, the relaxation energies by 1.5% of their mean and the barriers by 5% of theirs. In narrower gaps those were 1.3%, 7% and 27%, the last mostly in a few cases. Cross-sections typically moved under twofold, but at worst by over 10⁵ (in Ge). By the later, fuller set of those repeats, about one in nine distances between the minima, and one in seven Huang–Rhys factors, moved by 10% or more. Searching 26 crossings in all coordinates changed their barriers by about 20% of their mean, and lowered 5 by over 0.1 eV. In a small cell, VASP's HSE06 repeated 172 sums of the two relaxation energies to 0.3% of their mean in the wider gaps, and to 0.5% in the narrower. In one more it ended in another electronic state, and was 55% higher. A barrier that rests on an extended curve is rough. Searching 61 defects again, with three times the random moves, found a lower state at 7 of their 183 stable charges (4%).", "definitions": "Q is the mass-weighted distance along the straight line from the higher charge's minimum (x = 0) to the lower's (x = 1). A charge's relaxation energy is its energy at the other's structure above its own minimum. Its phonon energy is from the cell's curvature along Q about that minimum, and its Huang–Rhys factor counts the phonons in its relaxation. A barrier on the curves is the least classical energy at which the two states meet, with the carrier at its band's edge. Tunnelling or a crossing off the line can make a real activation energy far lower, and a repulsive centre's field adds to it. Marcus's is (released − λ)²/4λ, for the mean relaxation energy λ, where the two are within twofold. A capture is inverted if it releases more than the final charge's relaxation energy. Light's energies are vertical ones, between the level and that band's edge. They're given where they lie in the gap and both charges keep the carrier on the defect, and don't show that it glows. A width is at half height, for a Gaussian. It takes one vibration along the line for all those in the cell, and so is narrower than they would give wherever soft and stiff ones both take part. A cross-section is for direct capture by many phonons alone, into one final structure, and is the coefficient over √(3kT/m), with the density-of-states mass. It leaves out capture through excited or hydrogen-like states, other vibrations, Auger capture and light, so a real one can be far larger. The carrier is taken to be in its band, though many oxides trap holes by themselves. A host's atom between the sites, with an empty site beside it, has sometimes just swung aside by about 1 Å, with its bonds whole. A small v is a vacancy.", "notes_with_values_in_HSE06_unless_they_name_another_method": ["Some of these results are doubtful; see the notes after them."], "band_gap_eV": {"HSE06": 5.29, "DD-r²SCAN": 5.59, "HISS": 6.02, "r²SCAN": 4.36}, "level_above_valence_band_eV": {"HSE06": 0.37, "DD-r²SCAN": 0.45, "HISS": 0.57, "r²SCAN": 0.06}, "distance_between_the_minima_u½Å": {"HSE06": 0.37, "DD-r²SCAN": 0.36, "HISS": 0.38, "r²SCAN": 0.29}, "longest_move_of_an_atom_Å": {"HSE06": 0.04, "DD-r²SCAN": 0.04, "HISS": 0.05, "r²SCAN": 0.03}, "states": [{"charge": 1, "net_spin_μB": 1, "structure_in_HSE06": "One Mg lies about midway between a 4-fold site of C and a 4-fold site of C, both empty, with 12 C at 2.06 to 2.65 Å. Only an atom's twelve nearest neighbours are counted, and others may be as near as the last.", "relaxation_energy_eV": {"HSE06": 0.12, "DD-r²SCAN": 0.13, "HISS": 0.15, "r²SCAN": 0.08}, "phonon_energy_meV": {"HSE06": 88, "DD-r²SCAN": 92, "HISS": 93, "r²SCAN": 91}, "Huang_Rhys_factor": {"HSE06": 1.4, "DD-r²SCAN": 1.4, "HISS": 1.6, "r²SCAN": 0.9}}, {"charge": 0, "net_spin_μB": 0, "structure_in_HSE06": "One Mg lies about midway between a 4-fold site of C and a 4-fold site of C, both empty, with 12 C at 2.08 to 2.65 Å. Only an atom's twelve nearest neighbours are counted, and others may be as near as the last.", "relaxation_energy_eV": {"HSE06": 0.13, "DD-r²SCAN": 0.13, "HISS": 0.15, "r²SCAN": 0.09}, "phonon_energy_meV": {"HSE06": 91, "DD-r²SCAN": 95, "HISS": 95, "r²SCAN": 96}, "Huang_Rhys_factor": {"HSE06": 1.4, "DD-r²SCAN": 1.4, "HISS": 1.6, "r²SCAN": 0.93}}], "electron_capture": {"reaction": "Mg_C–v_C(+1) + e⁻ → Mg_C–v_C(0)", "centre": "attractive", "energy_released_eV": {"HSE06": 4.93, "DD-r²SCAN": 5.13, "HISS": 5.45, "r²SCAN": 4.29}, "barrier_on_the_curves_eV": {"HSE06": "over 2.5", "DD-r²SCAN": "over 2.5", "HISS": "over 2.5", "r²SCAN": "over 2.5"}, "Marcus's_barrier_eV": {"HSE06": "over 2.5", "DD-r²SCAN": "over 2.5", "HISS": "over 2.5", "r²SCAN": "over 2.5"}, "emitted_light_eV": {"HSE06": 4.8, "DD-r²SCAN": 5.0, "HISS": 5.3, "r²SCAN": 4.2}, "its_width_at_0_K_eV": {"HSE06": 0.26, "DD-r²SCAN": 0.26, "HISS": 0.28, "r²SCAN": 0.22}, "absorbed_light_that_frees_the_carrier_eV": {"HSE06": 5.05, "DD-r²SCAN": 5.26, "HISS": 5.6}, "doubts_on_the_cross_section": "In HSE06 the capture releases over three times its relaxation energy, where one vibration gives far too little, and other routes usually take over. The coupling is that of one of several orbitals of nearly the same energy, so the carrier's own may differ. An attractive centre often captures much faster through its hydrogen-like states.", "direct_multiphonon_cross_section_at_300_K_cm²": {"HSE06": "under 1e-24", "DD-r²SCAN": "under 1e-24", "HISS": "under 1e-24", "r²SCAN": "under 1e-24"}, "in_HSE06": {"coupling_eV_per_u½Å": 0.034, "coupling_taken_at": "Mg_C–v_C(0)", "Sommerfeld_factor_at_300_K": 17.0}}, "hole_capture": {"reaction": "Mg_C–v_C(0) + h⁺ → Mg_C–v_C(+1)", "centre": "neutral", "energy_released_eV": {"HSE06": 0.37, "DD-r²SCAN": 0.45, "HISS": 0.57, "r²SCAN": 0.06}, "barrier_rests_on_an_extended_curve_in": "HSE06, DD-r²SCAN and HISS", "barrier_on_the_curves_eV": {"DD-r²SCAN": "0.2 to 0.7, by where the extension begins", "r²SCAN": 0.0}, "Marcus's_barrier_eV": {"HSE06": 0.11, "DD-r²SCAN": 0.19, "HISS": 0.29, "r²SCAN": 0.0}, "emitted_light_eV": {"HSE06": 0.24, "DD-r²SCAN": 0.32, "HISS": 0.42}, "its_width_at_0_K_eV": {"DD-r²SCAN": 0.25, "HISS": 0.28}, "absorbed_light_that_frees_the_carrier_eV": {"HSE06": 0.5, "DD-r²SCAN": 0.58, "HISS": 0.72, "r²SCAN": 0.15}, "direct_multiphonon_cross_section_at_300_K_cm²": {"HSE06": 1.7e-16, "HISS": 3.8e-17, "r²SCAN": 2.3e-16}, "its_range_among_the_hybrids_in_decades": 0.7, "in_HSE06": {"coupling_eV_per_u½Å": 0.032, "coupling_taken_at": "Mg_C–v_C(+1)", "Sommerfeld_factor_at_300_K": 1.0, "coefficient_at_300_K_cm³_per_s": 2.5e-09, "cross_section_cm²": {"150 K": 2.3e-16, "450 K": 1.5e-16}, "its_activation_energy_near_300_K_eV": -0.01}}, "agreement_between_methods": {"the_level_lies": {"in the gap's lower half": "HSE06, DD-r²SCAN, HISS and r²SCAN"}, "the_lower_barrier_on_the_curves_is": {"the hole's": "HSE06, HISS and r²SCAN"}, "the_electron's_capture_is": {"inverted": "HSE06, DD-r²SCAN, HISS and r²SCAN"}, "the_hole's_capture_is": {"inverted": "HSE06, DD-r²SCAN and HISS", "not inverted": "r²SCAN"}, "range_of_λ_among_the_hybrids_as_percent_of_its_mean": 19}, "atoms_in_HSE06": {"orbital_that_takes_the_carrier": "By Löwdin's projections at x = 0.5 and one k-point, which can make like atoms differ, it has 51% on C4 (mostly p), 5% on C3 (mostly p) and 5% on C2 (mostly p), and 9% on the half of the atoms that is furthest from the defect.", "bonds_and_near_distances_that_change_most_Å_from_+1_to_0": ["C4–Mg1 2.155 → 2.084", "Mg1–C3 2.117 → 2.084", "C2–Mg1 2.117 → 2.084", "C6–C8 1.568 → 1.543", "C5–C7 1.568 → 1.543", "C1–Mg1 2.060 → 2.084"], "columns": "atom | place at x = 0, in Å from the defect's middle | move to x = 1, in Å | moments at x = 0 and 1, in μB", "nearest_atoms": ["Mg1 | 0.00 0.00 0.00 | 0.00 -0.03 0.03 | 0.06 0.00", "C1 | 0.53 1.41 -1.41 | 0.00 -0.01 0.01 | 0.34 0.36", "C2 | 1.42 -1.49 -0.51 | 0.00 0.03 0.01 | -0.35 -0.36", "C3 | 1.42 0.51 1.49 | 0.00 -0.01 -0.03 | -0.34 -0.36", "C4 | -0.53 -1.48 1.48 | 0.00 0.02 -0.02 | 0.21 -0.36", "C5 | -1.33 -2.26 0.47 | -0.02 -0.01 0.01 | 0.03 -0.03", "C6 | -1.33 -0.47 2.26 | -0.02 -0.01 0.01 | 0.03 -0.03", "C7 | -2.24 -3.16 1.38 | 0.00 0.00 -0.01 | 0.02 -0.03", "C8 | -2.24 -1.38 3.16 | 0.00 0.01 0.00 | 0.02 -0.03"]}, "curves_in_HSE06": {"columns": "x | Q in u½Å | the cell's energy in eV above its own minimum, of Mg_C–v_C(+1) | of Mg_C–v_C(0). Brackets mark a point that the curve leaves out, as one charge's electrons are changing their state there or before it, and a dash one that wasn't obtained.", "points": ["-4.69 | -1.71 | 2.591 | 3.810", "-3.41 | -1.25 | 1.393 | 2.353", "-2.21 | -0.81 | 0.596 | 1.283", "-1.07 | -0.39 | 0.139 | 0.543", "0.00 | 0.00 | 0.000 | 0.130", "0.25 | 0.09 | 0.008 | 0.074", "0.50 | 0.18 | 0.031 | 0.033", "0.75 | 0.27 | 0.069 | 0.008", "1.00 | 0.37 | 0.122 | 0.000", "2.03 | 0.74 | (0.485) | 0.144", "3.09 | 1.13 | (0.966) | 0.609", "4.14 | 1.51 | – | 1.409", "5.22 | 1.91 | – | 2.606"]}, "host_crystal": {"primitive_cell_Å": ["0.0000 1.7799 -1.7799", "-1.7799 -1.7799 0.0000", "0.0000 1.7799 1.7799"], "supercell_matrix": [[-3, 0, 3], [-3, 0, -3], [-3, -6, -3]], "nearest_image_Å": 10.7, "means_over_directions_in_r²SCAN": {"optical_permittivity": 5.78, "static_permittivity": 5.78}, "masses_of_one_band_and_valley_in_HSE06": {"electron": {"density_of_states": 0.48, "harmonic_mean": 0.37}, "hole": {"density_of_states": 0.61, "harmonic_mean": 0.33}}}, "notes_on_the_results": {"notes_with_values_in_HSE06_unless_they_name_another_method": ["In the search for starts Mg_C–v_C(+1) had another spin within 0.1 eV, so its spin is undecided.", "Mg_C–v_C(+1) has opposed moments, and may be a broken-symmetry stand-in for its true spin state.", "Mg_C–v_C(0) has opposed moments, and may be a broken-symmetry stand-in for its true spin state.", "In DD-r²SCAN the range of the hole's barrier includes an extension from a point at which two orbitals seem to mix, which tends to be too high."]}, "run_times": ["HSE06 relaxation and search for lower electronic states in our DFT code, 3 runs (215 atoms): 24 to 29 s each on one H100.", "HSE06 in our DFT code: both charges' relaxations, the points of both curves, and the searches for lower electronic states (215 atoms): 210 s on one H100.", "HSE06 relaxation of the perfect supercell, and band edges in the primitive cell, in our DFT code (216 atoms): 9 s on one H200.", "HSE06 electron–phonon couplings with the band edges in our DFT code (215 atoms): 125 s on one H100.", "DD-r²SCAN in our DFT code: both charges' relaxations, the points of both curves, and the searches for lower electronic states (215 atoms): 278 s on one H100.", "DD-r²SCAN relaxation of the perfect supercell, and band edges in the primitive cell, in our DFT code (216 atoms): 15 s on one H200.", "HISS in our DFT code: both charges' relaxations, the points of both curves, and the searches for lower electronic states (215 atoms): 276 s on one H100.", "HISS relaxation of the perfect supercell, and band edges in the primitive cell, in our DFT code (216 atoms): 27 s on one H200.", "r²SCAN in our DFT code: both charges' relaxations, the points of both curves, and the searches for lower electronic states (215 atoms): 1,201 s on 32 vCPUs (AMD EPYC 9755).", "r²SCAN relaxation of the perfect supercell, and band edges in the primitive cell, in our DFT code (216 atoms): 27 s on 32 vCPUs (Intel Xeon)."]}